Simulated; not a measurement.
{"formula": "CsKCaBr4", "space_group": "I4mm", "property": "relaxed structure and formation energy", "method": {"name": "r²SCAN+rVV10", "program": "dft"}, "notes": ["A learned potential took the relaxation's first steps, and DFT finished it. No distortion of lower symmetry was looked for, except any that an order of spins or orbitals brings, so the crystal may be unstable against one.", "The hull is built from a list of measured and predicted phases of these elements, in the same method. Most of those were relaxed by a learned potential and then loosely by DFT, which in a few left the potential's cell as it was.", "A label such as Br1 counts that element's sites, in the structure's order.", "The formation energy is relative to bcc Cs, bcc K, fcc Ca and solid Br₂.", "Our list of phases has no other structure of this formula, so none was compared.", "The gap of a halide in r²SCAN+rVV10 is typically 25 to 35% too narrow, by our tests."], "values": {"formation_energy_eV_per_atom": -2.124, "energy_above_hull_meV_per_atom": 53, "cohesive_energy_eV_per_atom": 3.53, "band_gap_eV": 4.78, "gap_is_direct": false, "least_direct_gap_eV": 4.93, "density_g_per_cm3": 3.28, "volume_Å3_per_atom": 38.48, "magnetic_order": "none", "dimensions_of_bonding": 3, "is_polar": true, "nearest_neighbours_Å": {"Ca–Br": 2.79, "K–Br": 3.32, "Cs–Br": 3.41}, "neighbours": {"Cs": "9 Br (1 at 3.41, 4 at 3.76 and 4 at 3.98 Å)", "K": "9 Br (1 at 3.32, 4 at 3.63 and 4 at 3.97 Å)", "Ca": "6 Br (4 at 2.79, 1 at 2.84 and 1 at 2.88 Å) [CaBr₆ octahedron]", "Br1": "1 Ca at 2.88 Å, 1 K at 3.32 Å and 4 Cs at 3.98 Å", "Br2": "1 Ca at 2.84 Å, 1 Cs at 3.41 Å and 4 K at 3.97 Å", "Br3": "2 Ca at 2.79 Å (175° apart), 2 K at 3.63 Å and 2 Cs at 3.76 Å"}, "lowest_mixture_of_other_formulas": [{"formula": "CsCaBr3", "space_group": "I4/mcm", "share_of_atoms": 0.714, "formation_energy_eV_per_atom": -2.256, "structure_is_by_analogy": true}, {"formula": "KBr", "space_group": "Fm-3m", "share_of_atoms": 0.286, "formation_energy_eV_per_atom": -1.979, "structure_is_from": "the Materials Project"}], "energy_above_that_mixture_meV_per_atom": 53}, "structure": {"cell": {"a": 5.584, "c": 17.28}, "sites": [["Cs", "2a", 0, 0, 0], ["K", "2a", 0, 0, 0.2797], ["Ca", "2a", 0, 0, 0.6384], ["Br", "2a", 0, 0, 0.4717], ["Br", "2a", 0, 0, 0.8027], ["Br", "4b", 0, 0.5, 0.1457]], "relaxed_in": "r²SCAN+rVV10", "before_relaxation": {"source": "a calculated one from the Alexandria database", "space_group": "I4mm", "cell": {"a": 5.709, "c": 17.575}, "sites": [["Cs", "2a", 0, 0, 0], ["K", "2a", 0, 0, 0.283], ["Ca", "2a", 0, 0, 0.6408], ["Br", "2a", 0, 0, 0.4748], ["Br", "2a", 0, 0, 0.8032], ["Br", "4b", 0, 0.5, 0.1463]]}}, "notes_on_the_results": {"notes": ["Through its 6 Br, Ca shares corners with 4 Ca (Ca–Br–Ca 175°). That count leaves out Cs and K.", "No moments survive from a start with parallel spins.", "The band gap is indirect, from the zone-boundary point k = (0.5, 0.5, 0) to Γ. The least direct gap lies at Γ. Here k is in the reciprocal axes of the conventional cell."], "on_the_method": {"known_error": "On compounds with a large volume per atom in our tests, it missed measured formation enthalpies by 0.06 eV per atom and volumes by 1.7% on average. Its competing phases and elements may have used any of our builds. Put on one zero, their energies agreed within 0.13 meV per atom in nine of ten, but about one magnetic run in fifty ended in another state."}}, "run_times": {"relaxation_and_ground_state": ["The learned potential PET-MAD, first guess at the structure, which DFT may not use (7 atoms): 16 s on 4 vCPUs (AMD EPYC).", "r²SCAN+rVV10 single point (7 atoms, 32 k-points, spin-polarised): 16 s on 4 vCPUs (Intel Xeon).", "r²SCAN+rVV10 relaxation (7 atoms, 32 k-points, 5 steps): 14 s on 4 vCPUs (Intel Xeon).", "r²SCAN+rVV10 relaxation (7 atoms, 147 k-points, 2 steps): 7 s on 16 vCPUs (Intel Xeon).", "r²SCAN+rVV10 single point with band energies, 2 runs (7 atoms, 32 k-points): 11 s (bands at 14 k-points) and 44 s (bands at 50 k-points) on 4 vCPUs (Intel Xeon).", "Together these used 8.6 vCPU-minutes."]}}